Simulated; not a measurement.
{"formula": "C5H5N9", "space_group": "P-1", "property": "effective masses", "method": {"name": "r²SCAN+rVV10 without spin–orbit coupling or phonons, as the bare bands' conductivity masses, averaged over each edge's carriers at 300 K", "program": "The DFT code and BoltzTraP2 26.3.1"}, "notes": ["A carrier's mass is the harmonic mean over directions.", "The distance to the next band is the least at one k-point, among the states within 0.1 eV of the edge.", "Coordinates of k are in the reciprocal axes of the conventional cell.", "The remaining notes are on the crystal's structure and ground state.", "In a crystal of molecules, the gap in r²SCAN+rVV10 was typically 35 to 45% narrower than by G₀W₀ in our tests."], "caution": "The crystal's structure or ground state is in some doubt; see the notes after the results.", "structure": {"cell": {"a": 6.595, "b": 7.497, "c": 9.767, "alpha": 74.92, "beta": 117.09, "gamma": 119.49}, "sites": [["C", "2i", 0.0177, 0.0935, 0.1768], ["C", "2i", 0.0748, 0.7584, 0.8547], ["C", "2i", 0.2781, 0.1597, 0.262], ["C", "2i", 0.392, 0.0147, 0.2992], ["C", "2i", 0.4205, 0.3633, 0.3098], ["H", "2i", 0.0801, 0.2012, 0.8565], ["H", "2i", 0.3306, 0.1314, 0.9361], ["H", "2i", 0.3097, 0.8807, 0.3679], ["H", "2i", 0.3548, 0.9566, 0.1944], ["H", "2i", 0.4044, 0.9128, 0.6374], ["N", "2i", 0.0395, 0.4558, 0.8435], ["N", "2i", 0.0704, 0.2334, 0.519], ["N", "2i", 0.0895, 0.431, 0.2005], ["N", "2i", 0.1429, 0.0943, 0.8753], ["N", "2i", 0.2006, 0.3927, 0.5633], ["N", "2i", 0.2732, 0.5755, 0.9233], ["N", "2i", 0.3033, 0.7617, 0.9333], ["N", "2i", 0.3189, 0.5716, 0.6034], ["N", "2i", 0.3364, 0.5029, 0.2835]], "relaxed_in": "r²SCAN+rVV10", "starting_structure": "a measured one from the Crystallography Open Database"}, "values": {"electron_mass_mₑ": 3.6, "electron_masses_by_direction_mₑ": {"at 17° from the normal to the bc plane": 1.8, "at 18° from b": 4.7, "at 15° from the normal to the ab plane": 18}, "electron_density_of_states_mass_mₑ": 5.0, "effective_density_of_conduction_states_at_300_K_per_cm3": 2.8e+20, "conduction_bottom_at": "Γ", "distance_to_the_next_conduction_band_eV": 0.02, "hole_mass_mₑ": 9.4, "hole_masses_by_direction_mₑ": {"at 25° from [111]": 4.8, "at 28° from the normal to the ac plane": 14, "at 17° from [10−1]": 25}, "hole_density_of_states_mass_mₑ": 11, "effective_density_of_valence_states_at_300_K_per_cm3": 9.6e+20, "valence_top_at": "near k = (−0.02, 0.22, 0.13)", "distance_to_the_next_valence_band_eV": 0.0}, "ground_state": {"method": "r²SCAN+rVV10", "program": "dft", "energy_above_hull_meV_per_atom": 358, "magnetic_order": "none"}, "notes_on_the_results": {"notes": ["The remaining notes are on the crystal's structure and ground state.", "The crystal's relaxation moved far from the starting structure.", "Its volume ends 7% smaller and its cell's a ends 15% longer than in the measured structure from which it began. The calculation leaves out thermal and zero-point expansion."], "on_the_method": {"known_error": "We have no test on crystals of molecules or on bands as narrow as its electrons' and holes', whose masses depend strongly on the functional, and whose real carriers often hop as small polarons."}}, "run_times": {"this_property": ["r²SCAN+rVV10 single point with band energies, 6 runs (38 atoms, 36 k-points): from 10 s (bands at 2 k-points) to 41 s (bands at 320 k-points) on 16 vCPUs (Intel Xeon), summing to 2.7 min.", "BoltzTraP2, band interpolation and Boltzmann transport (38 atoms, 5 bands, 608 irreducible k-points): 8 s on 4 vCPUs (Intel Xeon).", "Together these used 43 vCPU-minutes."]}}